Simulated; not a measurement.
{"property": "migration barrier of a dopant or an impurity", "host": "BeO", "host_structure": "wurtzite", "guest": "Zr", "defect": "interstitial Zr", "charge": 2, "unpaired_electrons": 0, "choice_of_charge": "A rough first look in r²SCAN tried the charges +4, +3 and +2. This one was taken as the lowest of those over part of the gap. It needn't be the stable one at a given Fermi level.", "definition": "The highest point of the lowest path that was found on which the guest can travel without end in at least one direction, counted from the defect's lowest form (a form is a relaxed local minimum), at a fixed charge and spin. As for diffusion in equilibrium, the path needn't pass through that form, though a guest that starts there has to get out of it first. The guest may take a host atom's site while that atom stays beside it (within 3.3 Å for the lowest form, unless the path has a lower one, and about 4.6 Å on the way, or 0.3 Å more in the larger cell). It leaves out the energy to form the defect, and any trapping at others.", "method": "Plane-wave PAW DFT in our DFT code, on the host's r²SCAN lattice, with the supercell fixed and all atoms free. Forms were relaxed from many starts and joined by climbing-image elastic bands, in r²SCAN at 420 eV, in 144 sites with one mean-value k-point. The search then went on from its low forms and hops in 432 sites with the Γ point. In all it took 469 relaxations and 486 bands in r²SCAN. r²SCAN's barrier is from single points on the deciding structures, at 520 eV with one mean-value k-point. HSE06's adds to each of those the change from r²SCAN to HSE06 in the 144-site cell, where both relaxed the forms and the bands. HSE06 had no search of its own. The barrier has no spin polarisation. Single points at 420 eV, with the searches' k-points, then tested the lowest form and the highest saddle against r²SCAN's triplet and, if that lay under 2.5 eV above, against a start with opposite spins. Warnings about magnetism can come from those. A charged cell has a uniform background, and no correction, which would nearly cancel in a barrier. There is no zero-point, thermal, spin–orbit or added dispersion term.", "known_errors": "Against measured barriers of interstitials, r²SCAN missed 13 in covalent semiconductors, mostly silicon, by 0.11 eV on average (at worst 0.75 too low); 5 of H, Li and He in TiO₂, SnO₂ and In₂O₃ by 0.42 eV on average (at worst 1.15 too low); and 10 loosely measured ones, most in nitrides, by 0.43 eV on average (at worst 1.15 too low). HSE06 did about as well. None was of a halogen or in HfO₂, ZrO₂ or Al₂O₃, and a measured barrier can include trapping or be along a harder direction. The search can miss a lower form or path. A second one, with other random starts and twice the effort, moved 3 of 97 barriers by over 0.1 eV. VASP, on the same structures, came within 0.02 eV of 18 r²SCAN barriers of closed-shell defects in hosts with a gap, on average, and 0.11 at worst.", "doubts": ["Some of these results are doubtful; see the notes after them."], "migration_barrier_eV": {"r2SCAN": 2.15, "HSE06": 2.03}, "r2SCAN_barrier_is_for_travel": "within the (0 0 1) plane", "directions": {"about": "These are r²SCAN's as relaxed, and those by extent count from form A. Directions and planes are in the conventional cell, and stand for their equivalents, which together may span more dimensions than one path does. All but the lowest had a lighter search, and so are upper bounds.", "r2SCAN_barriers_by_extent_of_travel_eV": {"within the (0 0 1) plane": 2.15, "in all three dimensions": 2.54}, "if_it_never_rests_on_a_host_site": {"r2SCAN_barrier_eV": 1.22, "from_a_form_whose_r2SCAN_energy_is_eV": 1.75, "which_is": "Zr between the sites, with a displaced Be atom 2.2 Å from it. Nearest to the guest are 6 O at 2.02 to 2.31 Å, 2 Be at 2.21 to 2.26 Å and 1 Be at 2.46 Å."}}, "path": {"about": "Structures and energies here are r²SCAN's as relaxed, before the final single points, and energies count from form A. A letter stands for all of a form's copies by symmetry, and a hop may be taken either way. Up to five of the lowest forms are listed, with those on the path. Other atoms than those named may lie well off their sites.", "forms": {"A": {"r2SCAN_energy_eV": 0.0, "is": "Zr 0.4 Å from a site of Be, with a displaced Be atom 2.2 Å from it. Nearest to the guest are 5 O at 1.96 to 2.25 Å and 1 Be at 2.25 Å."}, "B": {"r2SCAN_energy_eV": 0.3, "is": "Zr on a site of Be, with a displaced Be atom 2.4 Å from it. Nearest to the guest are 4 O at 1.98 to 2.05 Å and 1 Be at 2.39 Å."}, "C": {"r2SCAN_energy_eV": 0.46, "is": "Zr 0.3 Å from a site of Be, with a displaced Be atom 2.3 Å from it. Nearest to the guest are 4 O at 1.97 to 2.10 Å and 1 Be at 2.28 Å."}, "D": {"r2SCAN_energy_eV": 0.74, "is": "Zr on a site of Be, with a displaced Be atom 2.3 Å from it. Nearest to the guest are 4 O at 1.98 to 2.09 Å and 1 Be at 2.34 Å."}, "E": {"r2SCAN_energy_eV": 0.84, "is": "Zr 0.4 Å from a site of Be, with a displaced Be atom 3.3 Å from it. Nearest to the guest are 4 O at 1.96 to 2.19 Å and 1 O at 2.40 Å."}, "F": {"r2SCAN_energy_eV": 1.75, "is": "Zr between the sites, with a displaced Be atom 2.2 Å from it. Nearest to the guest are 6 O at 2.02 to 2.31 Å, 2 Be at 2.21 to 2.26 Å and 1 Be at 2.46 Å."}, "G": {"r2SCAN_energy_eV": 1.8, "is": "Zr between the sites, with a displaced Be atom 2.3 Å from it. Nearest to the guest are 6 O at 2.03 to 2.25 Å and 4 Be at 2.26 to 2.52 Å."}, "H": {"r2SCAN_energy_eV": 1.82, "is": "Zr between the sites. Nearest to the guest are 6 O at 2.04 to 2.23 Å and 5 Be at 2.27 to 2.47 Å."}, "I": {"r2SCAN_energy_eV": 1.84, "is": "Zr between the sites. Nearest to the guest are 6 O at 2.08 to 2.26 Å and 5 Be at 2.23 to 2.50 Å."}}, "hops": [{"hop": 1, "between": ["A", "B"], "largest_moves": "Be by 1.9 Å and Zr by 0.5 Å", "r2SCAN_energies_along_it_eV": [0.0, 0.63, 0.67, 0.64, 1.22, 0.87, 0.72, 0.3]}, {"hop": 2, "between": ["A", "F"], "largest_moves": "Zr by 1.4 Å and Be by 1.0 Å", "r2SCAN_energies_along_it_eV": [0.0, 0.19, 0.87, 1.21, 1.42, 1.52, 1.91, 1.75]}, {"hop": 3, "between": ["F", "G"], "largest_moves": "Be by 0.9 Å", "r2SCAN_energies_along_it_eV": [1.75, 1.86, 1.88, 1.85, 1.8]}, {"hop": 4, "between": ["H", "G"], "largest_moves": "Be by 1.5 Å", "r2SCAN_energies_along_it_eV": [1.82, 1.89, 2.15, 1.99, 1.8], "is_the_highest": true, "its_moments_or_occupations_change_on_the_way": true}, {"hop": 5, "between": ["H", "I"], "largest_moves": "Be by 1.1 Å", "r2SCAN_energies_along_it_eV": [1.82, 1.84, 2.03, 1.94, 1.84]}], "a_sequence_of_hops_that_repeats": [1, 1, 2, 3, 4, 5, 5, 4, 3, 2], "at_the_highest_saddle": "Nearest to the guest are 6 O at 2.07 to 2.20 Å, 1 Be at 2.12 Å and 4 Be at 2.41 to 2.48 Å."}, "other_spins_with_energies_over_this_lowest_form": [{"unpaired_electrons": 2, "lowest_form_eV": {"r2SCAN": 0.34, "HSE06": 0.4}, "top_of_its_path_eV": {"r2SCAN": 1.98, "HSE06": 2.0}}], "r2SCAN_as_relaxed_by_sites_in_the_supercell_eV": {"144": 2.16, "432": 2.15, "144, for the larger cell's form and saddle": 2.16}, "structures": {"about": "The cells are the host's r²SCAN ones. The atoms are those within 4.5 Å of the guest, in Å from it, as r²SCAN relaxed them. The saddle needn't lie beside the lowest form.", "space_group": "P6_3mc (186)", "conventional_cell_ang": [[2.69, 0.0, 0.0], [-1.345, 2.33, 0.0], [0.0, 0.0, 4.37]], "supercell_ang": [[0.0, 13.979, 0.0], [-12.106, 6.99, 0.0], [0.0, 0.0, 17.479]], "lowest_form": ["Zr 0.00 0.00 0.00", "O -0.13 1.93 -0.33", "O 1.60 -1.08 -0.33", "O -1.76 -1.02 -0.17", "O -0.06 -0.04 -2.22", "Be 1.27 0.73 1.71", "O -0.04 -0.02 2.25", "Be -1.59 -0.92 -1.84", "Be -0.09 1.70 -1.97", "Be 1.43 -0.93 -1.97", "Be 2.71 -0.05 0.32", "Be 1.31 2.37 0.32", "Be -1.51 2.43 0.39", "Be 1.36 -2.52 0.39", "Be -2.90 -0.07 0.43", "Be -1.51 -2.48 0.43", "O 2.65 1.53 -0.20", "O -2.75 1.50 -0.14", "O -0.08 -3.13 -0.14", "Be -1.47 -0.85 2.66", "Be -0.22 1.61 2.77", "Be 1.29 -1.00 2.77", "O 1.29 2.25 2.12", "O 2.59 -0.01 2.12", "O -1.44 2.31 2.05", "O 1.28 -2.40 2.05", "O -2.77 -0.04 2.07", "O -1.42 -2.38 2.07", "O 1.31 2.33 -2.38", "O 2.67 -0.03 -2.38", "Be 2.65 1.53 -1.86", "O -1.48 2.33 -2.38", "O 1.28 -2.45 -2.39", "O -2.81 -0.04 -2.34", "O -1.43 -2.41 -2.34", "Be -2.79 1.52 -1.81", "Be -0.08 -3.18 -1.81", "Be -0.08 -0.05 -4.00", "Be -2.80 1.51 2.61", "Be -0.09 -3.18 2.61", "O 1.31 3.90 -0.13", "O 4.03 -0.82 -0.13", "O -1.47 3.94 -0.13", "O 2.67 -3.24 -0.13", "Be 2.78 1.60 2.75", "O -4.21 -0.83 -0.13", "O -2.82 -3.23 -0.13", "Be 1.29 3.89 -1.80", "Be 4.01 -0.83 -1.80"], "highest_saddle": ["Zr 0.00 0.00 0.00", "O 1.48 0.51 -1.35", "O 1.26 -0.83 1.42", "O -1.49 -0.76 1.29", "Be -0.41 2.07 -0.27", "O -0.35 1.69 1.26", "O -0.14 -1.67 -1.35", "O -1.69 0.68 -1.24", "Be 1.40 -1.00 -1.69", "Be -1.68 -0.88 -1.55", "Be -0.15 -1.68 1.80", "Be 1.45 0.65 1.91", "Be -1.66 0.79 1.82", "Be 2.59 1.47 -0.62", "O 2.50 1.48 1.07", "Be -0.15 -3.19 -0.59", "Be 1.24 0.81 -2.90", "O -0.15 -3.13 1.07", "Be -1.54 0.85 -2.86", "Be -2.96 1.50 -0.58", "O 2.66 -1.73 -1.26", "O -2.90 1.52 1.09", "O -0.21 3.26 -1.13", "Be -0.18 -1.73 -3.02", "Be 2.59 -1.65 1.69", "O -2.94 -1.67 -1.22", "O -0.15 1.52 -3.30", "O 1.23 -0.91 -3.31", "Be -0.20 3.20 1.75", "Be -2.85 -1.59 1.64", "O 1.19 0.76 3.41", "O -1.55 -0.85 -3.25", "O -0.17 -1.62 3.39", "O -1.53 0.76 3.39", "Be 3.92 -0.85 -0.59", "O 2.51 3.03 -1.11", "O 3.88 -0.84 1.06", "Be 1.21 3.90 -0.56", "Be 2.56 -3.21 -0.59", "O 3.93 0.71 -1.13", "Be 1.20 -0.85 3.89", "O 1.16 3.85 1.09", "Be -0.17 3.11 -2.78", "Be -0.18 1.55 3.88", "O 2.54 -3.16 1.07", "Be -1.53 -0.83 3.87", "O 1.19 -3.94 -1.13", "Be 2.51 3.07 1.63", "Be 3.91 0.71 1.61", "Be -2.86 -3.18 -0.58", "Be -1.59 3.98 -0.57", "O -2.86 3.07 -1.10", "O -1.55 3.90 1.09", "O -1.50 -3.92 -1.13", "Be -4.23 -0.83 -0.58", "O -2.85 -3.13 1.06", "Be 2.77 -1.77 -2.92", "O -4.19 -0.82 1.07", "Be 1.20 -3.93 1.62", "O -4.25 0.72 -1.13"]}, "notes_on_the_results": {"doubts": ["If the spin changes on the way, to 2 unpaired electrons, the barrier in r²SCAN could be as low as 1.98 eV. The crossing between the spins wasn't calculated."]}, "warnings_in_any_run_including_those_set_aside": {"cutoff_below_recommended": "The cutoff of 420 eV is below the recommended 500 eV.", "changed_orbitals": "An atom's p, d or f electrons moved to other orbitals or atoms between two SCF runs.", "neb_electronic_states": "The barrier may be based on energies from two different electronic states.", "neb_end_point": "The first end point is at least 0.116 eV higher than another geometry on the same side of the energy maximum, so the barrier from this end point is underestimated.", "barrier_in_doubt": "Irregular forces or failed SCFs left it unclear whether the highest-energy image is a first-order saddle point.", "changed_spin": "The magnetic moment of an atom or the cell changed by 0.6 Bohr magnetons between two SCF runs.", "lost_moment": "An atom or the cell lost its initial magnetic moment.", "changed_order": "The magnetic order differs from the initial order or from that of an earlier SCF run."}, "run_times": ["a first look at one charge, with several r²SCAN relaxations side by side, in our DFT code (145 atoms): 321 s on 16 vCPUs (AMD EPYC).", "a stretch of the search, which is many r²SCAN relaxations and elastic bands, in our DFT code, 26 runs (145 to 433 atoms): 293 to 8,138 s each on 16 vCPUs (AMD EPYC).", "r²SCAN single point, in our DFT code, 6 runs (145 atoms): 12 to 20 s each on 16 vCPUs (AMD EPYC).", "r²SCAN single point, at the higher cutoff and on the finer mesh, in our DFT code, 14 runs (433 atoms): 72 to 334 s each on 16 vCPUs (AMD EPYC, Intel Xeon).", "relaxations in r²SCAN and then in HSE06, in our DFT code, 4 runs (145 atoms): 92 to 386 s each on 16 vCPUs (AMD EPYC, Intel Xeon).", "elastic bands in r²SCAN and then in HSE06, with their ends' relaxations, in our DFT code, 10 runs (145 atoms): 403 to 1,652 s each on 16 vCPUs (AMD EPYC, Intel Xeon).", "HSE06 single point, in our DFT code, 2 runs (145 atoms): 53 to 192 s each on 16 vCPUs (AMD EPYC, Intel Xeon).", "r²SCAN single points that test a closed shell against spin-polarised states, in our DFT code (433 atoms): 328 s on 16 vCPUs (AMD EPYC).", "r²SCAN and HSE06 single points that test a closed shell against spin-polarised states, in our DFT code, 2 runs (145 atoms): 340 to 422 s each on 16 vCPUs (AMD EPYC)."]}